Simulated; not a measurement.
{"fragment": "Co(CO)4", "formula": "CoC4O4", "covered_by": "C2H5*, 3 in the cell, or 3.3 a nm²", "face": "CoAl(110)", "about": "Part of a network of reactions for the thermal atomic layer deposition of CoAl on itself. The slab was cut from the crystal at rev-vdW-DF2's lattice (a = 2.839 Å), and is 6.2 Å thick, with its lowest 50% of atoms held and Al and Co outermost. It's the face that NiAl and RhAl have lowest in rev-vdW-DF2, and its surface energy is 5% above that of CoAl's own lowest, (210), at the middle of the film's range of chemical potentials. In rev-vdW-DF2's tests of this slab with Cl, CO and an adatom, a finer k-mesh than the energies' moved an energy of adsorption by up to 0.02 eV (0.8%), a wider cell (where the site was the same) by 0.006 eV (0.3%), and more held layers by 0.04 eV (1.9%), where the percentages are of those energies' mean size. The clean slab has no moment in rev-vdW-DF2, but r²SCAN+rVV10 has a magnetic state that is 41 meV an atom lower, which isn't used.", "method": "Plane-wave PAW DFT in our DFT code. rev-vdW-DF2 made the structures and vibrations, from starts that learned potentials proposed, and r²SCAN+rVV10, optB88-vdW and RPBE are single points on those structures. optB88-vdW is close kin to rev-vdW-DF2, so their agreement shows little. RPBE has no dispersion, so it binds large fragments too weakly, to the slab and to each other. A star marks what is adsorbed. Energies are electronic, with no zero-point energy unless they say so. PET-MAD ran with D3 dispersion. The slab is Al32Co32, with its lowest 32 atoms held, in a cell of 0.91 nm² by 22.5 Å, with a dipole correction. Its k-mesh is 2×2 shifted for structures and 3×3 shifted for energies, which are extrapolated from a Gaussian smearing of 0.2 eV. Each energy had a search for lower electronic states. rev-vdW-DF2's also tested for a magnet, and the other methods have spin only where it found one. In a bond or a structure the slab's atoms are marked (s) and the layer's (l), and z is from the slab's highest atom under the layer alone. Atoms count as bonded within 1.22 times the sum of their covalent radii plus 0.1 Å, and hollows of different stacking aren't told apart. Wavenumbers are with the slab held still, so by the reduced mass the stretch of a bond to one of its atoms is too low, by up to about half where that atom is much the lighter. The layer is held still too, so the stretch of a heavy atom's bond to one of its light atoms can be several times too low. The layer's copies are spectators, and whatever the equation names is added to them. Every structure has that same count, which stay whole on the slab but are arranged anew, and its energy is taken against the layer alone, as its own search arranged it, which needn't be the lowest way. What is added can squeeze the spectators into the rest of a small cell, which can cost more than on a wide face at this coverage. Only a metal atom that is added, bare or in a complex, may bond to spectators, and not if one of its ligands is their like. Any other bond to one counts as another species, and so as another step. Whether such a layer would form, or last at a process's temperature, isn't tested here.", "the_layer_alone_in_rev-vdW-DF2": {"copies_by_their_bonds": {"C to 1 Al and 2 Co; H to 1 Co": 2, "C to 1 Al and 2 Co": 1}}, "known_errors": ["Against 9 binding energies of H, O and small molecules on Ru, Rh and Ir, derived from measurements, the mean absolute error was 0.33 eV (29% of the mean size) in rev-vdW-DF2, 0.49 (43%) in r²SCAN+rVV10, 0.33 (29%) in optB88-vdW and 0.29 (25%) in RPBE. In rev-vdW-DF2, all of them were too strong. RPBE's error is mostly that of NH₃ and two alkanes, which it binds too weakly or not at all. In rev-vdW-DF2, 7 differences between them of over 0.2 eV (0.61 on average) were 25% off, and 100% had the right sign. So rev-vdW-DF2 missed our pass mark (0.2 eV and 25%, with differences under 50% off and 85% right in sign). Trends between faces are barely tested. No measured case had a halogen, a precursor or a large ligand, or was on Mo or a compound.", "In all 26 whole reactions that were checked against tabulated enthalpies (of metal halides, carbonyls and RuO₄), all four methods put the way from the gaseous precursor to the film too far uphill, by a mean 1.6 to 1.9 eV a molecule (47% to 57% of the mean size). Their spread doesn't show this error, and how it's shared among the steps is unknown.", "That check is of clean faces. Among spectators only two values were checked, water's binding among O on Ru and CO's barrier to burning among O on Rh (with 0.44 of a layer, against the measured 0.5), and the mean absolute error was 0.18 eV (20% of the mean size) in rev-vdW-DF2, 0.33 (37%) in r²SCAN+rVV10, 0.18 (21%) in optB88-vdW and 0.27 (30%) in RPBE. These are too few for a pass.", "A lower arrangement may exist. A fragment that is no step's reactant has seldom had such a start.", "Of 161 random states and tops on covered faces, a search twice as long from another seed found one lower by over 0.1 eV for 29 (18%), by 1.12 eV at most, and only a higher one for 25. It found one for 1 of the 2 that had none.", "In 14 random cases with no spin in the narrower cells, VASP's r²SCAN+rVV10 gave the saddles' heights over their two ends within 0.008 eV of this program's on average (1.0% of their mean size), and 0.04 eV at worst."], "search": "The learned potential PET-MAD relaxed 56 starts, and then 32 changes to the lowest. The starts brought the free molecule down onto the layer or into a hole in it, or took its poses from the clean face, so a lower form may lie behind a barrier. One more had DFT's state on the clean face, held while the spectators settled. Some were set aside, as it broke up (18 starts). Another learned potential relaxed the lowest again. DFT relaxed 5 of the proposed structures.", "reaction": "Co(CO)4(g) → Co(CO)4*", "its_energy_eV": {"covered": {"rev-vdW-DF2": -4.13, "r²SCAN+rVV10": -4.33, "optB88-vdW": -4.08, "RPBE": -2.1, "range": "2.23 eV, 61% of their mean size (0.25 eV without RPBE)", "signs": "agree"}}, "entrance": "PET-MAD pressed the molecule through the layer onto the slab and lifted it off in several ways, and DFT relaxed only the highest point of the lowest one or two, with the height of its centre held and springs that keep its bonds from stretching far, which can raise it. A point whose layer then moved by over 0.8 Å is passed over, so the easiest way in may be lower. It lay 4.8 Å from the slab, and at -0.48 eV against the free molecule in rev-vdW-DF2. So no clear barrier over the gas was seen, but the potential may hide one further in. The layer moved by up to 0.4 Å in that relaxation, so a point further in may lie higher.", "in_rev-vdW-DF2": {"bonded": "Co to 2 Al and 2 Co; C to 1 Co (×2)", "bonds_to_the_slab_Å": {"Co1–Co(s)": [2.48, 2.48], "Co1–Al(s)": [2.63, 2.89], "C2–Co(s)": [1.84], "C8–Co(s)": [1.82]}, "own_bonds_Å": {"Co1–C2": 1.96, "C2–O3": 1.19, "Co1–C4": 1.77, "C4–O5": 1.16, "Co1–C6": 1.76, "C6–O7": 1.16, "Co1–C8": 1.98, "C8–O9": 1.19}, "bader_charge_e": -1.21, "bader_charges_e": {"Co1": 0.26, "C2": 0.67, "O3": -1.13, "C4": 0.9, "O5": -1.12, "C6": 0.83, "O7": -1.13, "C8": 0.65, "O9": -1.14}, "work_function_eV": {"the_layer_alone": 3.85, "with_it": 4.94}, "wavenumbers_cm-1": "49 63 76 86 92 99 107 144 174 246 248 319 334 403 406 415 423 452 461 502 512 538 546 1727 1748 1932 1981", "to_the_nearest_spectators_Å": ["O9–H(l) 2.25", "C8–H(l) 2.59", "C8–H(l) 2.72"], "structure_Å": "Co1 0.00 0.00 1.95; C2 -1.27 -1.49 1.81; O3 -1.77 -2.12 2.69; C4 -0.99 0.77 3.21; O5 -1.53 1.24 4.11; C6 1.22 -0.87 2.88; O7 1.96 -1.39 3.61; C8 1.00 1.71 1.77; O9 1.42 2.38 2.66; Al(s) -1.81 1.26 0.08; Al(s) 1.49 -1.09 0.07; Co(s) 0.74 1.35 0.00; Co(s) -1.05 -1.15 0.02; H(l) 2.74 3.96 1.74; H(l) 3.46 0.94 1.92; H(l) -0.61 3.88 1.99"}, "notes": ["So that value says nothing of the layer's effect, and isn't given."], "doubts": ["Some of these results are doubtful; see the notes after them."], "notes_on_the_results": {"doubts": ["On PET-MAD 18 of 56 starts of Co(CO)4* broke up, so it may split where it reaches the slab, as most of those starts put it in a ready hole in the layer. Its state is only the lowest that stayed whole."]}, "run_times": ["a search for a fragment's layers with the learned potential PET-MAD (134 atoms): 3,899 s on 16 vCPUs (AMD EPYC).", "anneals by molecular dynamics, and relaxations with a learned potential, and not DFT (85 atoms): 117 s on one shared H100.", "relaxations with a learned potential, and not DFT, 2 runs (85 to 94 atoms): 2 s each on one shared H100.", "rev-vdW-DF2 relaxation of a slab in our DFT code, 10 runs (85 to 94 atoms): 70 to 325 s each on 16 vCPUs (AMD EPYC, Intel Xeon).", "rev-vdW-DF2 single point on a slab in our DFT code, with a search for lower electronic states, 8 runs (85 to 94 atoms): 15 to 1,423 s each on 16 vCPUs (AMD EPYC, Intel Xeon).", "a search for a fragment's poses with the learned potential PET-MAD (73 atoms): 1,938 s on 16 vCPUs (AMD EPYC).", "a search for a fragment's poses among spectators with the learned potential PET-MAD (94 atoms): 1,115 s on 16 vCPUs (Intel Xeon).", "a search for spectators' places around a held fragment with the learned potential PET-MAD (94 atoms): 131 s on 16 vCPUs (Intel Xeon).", "r²SCAN+rVV10 single point on a slab in our DFT code, with a search for lower electronic states, 4 runs (85 to 94 atoms): 91 to 251 s each on 16 vCPUs (AMD EPYC, Intel Xeon).", "optB88-vdW single point on a slab in our DFT code, with a search for lower electronic states, 4 runs (85 to 94 atoms): 37 to 1,427 s each on 16 vCPUs (AMD EPYC, Intel Xeon).", "RPBE single point on a slab in our DFT code, with a search for lower electronic states, 4 runs (85 to 94 atoms): 17 to 1,526 s each on 16 vCPUs (AMD EPYC, Intel Xeon).", "rev-vdW-DF2 force constants of an adsorbate by finite differences in our DFT code, 2 runs (94 atoms): 333 to 410 s each on 16 vCPUs (Intel Xeon).", "rev-vdW-DF2 relaxation with a molecule's height held in our DFT code, with the learned potential PET-MAD choosing the steps, 2 runs (94 atoms): 439 to 640 s each on 16 vCPUs (AMD EPYC)."]}